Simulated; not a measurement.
{"formula": "RhPd2Pt", "space_group": "P4/mmm", "property": "optical response and colour of a metal", "method": {"name": "r²SCAN", "program": "dft", "known_error": "In our tests on 21 metals, its reflectance near 633 nm missed the measured one by 4 percentage points in the median, but by 19 to 28 in copper, TiN and AuAl₂, and in an earlier test by 38 in VN."}, "notes": ["The spectrum is that of independent particles, without local fields or spin–orbit coupling. The free electrons' damping isn't calculated, but taken as 0.1 eV. The transitions between bands are smeared by 0.1 eV, and their lifetimes, which would smooth peaks and dips, are left out.", "A reflectance is a flat surface's at normal incidence, and the colour is that of its mirror reflection in daylight. They and ε are means over polarisations. The film is free-standing and has that mean ε, and the sunlight is AM1.5G. The sphere is far smaller than the wavelength, and a value for a range is a mean over photon energy.", "These are the figures of the magnetic order that is given, and can change much with that order. The plasma energy and colour can be far off if the moments are false.", "The lowest plasmon is taken as the first energy at which ε₁ rises through zero with an ε₂ under 2, or under 5 if that zero is sharp.", "The remaining notes are on the crystal's structure and ground state.", "The magnetic orders were compared without spin–orbit coupling, which is strong on Rh, and can change which is lowest.", "r²SCAN can give a metal moments that are too large, or that the real one lacks, and can choose the wrong order."], "structure": {"cell": {"a": 3.876, "c": 3.946}, "sites": [["Rh", "1a", 0, 0, 0], ["Pd", "2e", 0, 0.5, 0.5], ["Pt", "1c", 0.5, 0.5, 0]], "relaxed_in": "r²SCAN", "starting_structure": "a calculated one from the Alexandria database"}, "values": {"unscreened_plasma_energy_of_free_electrons_eV": 7.04, "least_unscreened_plasma_energy_over_polarisations_eV": 6.9, "polarisation_of_plasmon_and_onset": "none, as they are those of the mean ε", "lowest_plasmon_eV": null, "interband_onset_eV": null, "reflectance_percent": {"450 nm": 69, "550 nm": 74, "633 nm": 75, "650 nm": 75}, "permittivity_at_633_nm": {"ε1": -22, "ε2": 25}, "interband_ε2": {"0.5 eV": 105, "0.75 eV": 65, "1 eV": 49, "1.25 eV": 41, "1.5 eV": 34, "2 eV": 24, "3 eV": 12, "5 eV": 4.5}, "plasmonic_quality_−ε1/ε2_at_633_nm": 0.86, "colour_CIELAB": {"L*": 89, "a*": 0, "b*": 4, "C*": 4}, "sunlight_absorbed_by_an_opaque_piece_percent": 22, "daylight_through_a_10_nm_film_percent": 17, "width_of_hyperbolic_range_eV": 0.0, "absorption_of_a_small_sphere_in_water_um2_per_um3": {"400 to 700 nm": 11, "700 to 1350 nm": 2.4}, "mean_interband_ε2_from_800_to_2500_nm": 54}, "ground_state": {"method": "r²SCAN", "program": "dft", "energy_above_hull_meV_per_atom": 60, "magnetic_order": "ferromagnetic"}, "notes_on_the_results": {"notes": ["The free electrons' plasma energy is 7.04 eV (7.1 across c and 6.9 along c). The mean ε₁ first rises through zero at 7.98 eV, but with an ε₂ of 2.1 that is too damped to count as a plasmon. With such a loss a zero counts only if its width is under a fifth of its energy, and this one's width is 4.05 eV. The mean ε has no plasmon up to 24 eV.", "The mean ε₂ of the transitions between bands is already over 1 at 0.3 eV, the lowest energy that is looked at, so no onset is given.", "The absorption of a small sphere of it in water has no strong, clear peak between 0.5 and 5 eV, but rises to 118 μm² per μm³ by 5 eV. The sphere's plasmon needs ε₁ near −3.5 and a small ε₂."]}, "run_times": {"this_property": ["r²SCAN single point with independent-particle optics (4 atoms, 3,456 k-points, 77 bands, k·p interpolation between the k-points, spin-polarised): 5.2 min on 4 vCPUs (Intel Xeon)."]}}